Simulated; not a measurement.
{"formula": "Ba7Al10", "space_group": "R-3m", "property": "surface energy and work function", "of": {"face": "(1 0 -1 1)", "terminations": ["Ba, with Ba at 0.73 Å, 2 Al at 1.16 Å and Al at 1.86 Å beneath it as cut", "Ba, with 2 Al at 1.16 Å and Al at 1.86 Å beneath it as cut"]}, "method": {"name": "r²SCAN on a slab", "program": "dft", "known_error": "In our r²SCAN tests on four faces of Fe and Ni, work functions were 0.25 to 1.0 eV too low, and Fe's mean surface energy matched measurement; other magnets' are untested."}, "notes": ["Those differ slightly, which adds to the error of any difference between the runs, and can by itself fail a check.", "The slab was started in the crystal's magnetic order, and no other was tried at the face.", "The surface stress is rough: in our test on one face of a metal, it went from 0.8 to 1.9 N/m with the mesh and the thickness.", "The cut isn't flat, but goes round some atoms.", "The cut breaks 23.9 Ba–Al (3.50 to 4.07 Å), 11.0 Ba–Ba (3.73 to 4.38 Å) and 4.0 Al–Al (2.87 Å) bonds per nm², for the two new faces together.", "The slab's two sides differ, so its energy and stress are their means, and any pair of numbers is in the order of the terminations.", "The slab is bare and stoichiometric. A learned potential (PET-OMat) chose its cut and starting positions, from which r²SCAN relaxed it, with its middle held. A reconstruction may have been missed, and no other thickness was tried."], "caution": "The crystal's structure or ground state is in some doubt; see the notes after the results.", "values": {"mean_surface_energy_J_per_m2": 0.72, "work_function_eV": [1.88, 2.1], "mean_tensile_surface_stress_averaged_over_directions_N_per_m": 0.6, "outer_atoms_move_out_from_slab_middle_A": [{"Ba": 0.15}, {"Ba": 0.07}]}, "structure": {"cell": {"a": 6.06, "c": 49.345}, "sites": [["Ba", "3a", 0, 0, 0], ["Ba", "6c", 0, 0, 0.1399], ["Ba", "6c", 0, 0, 0.3707], ["Ba", "6c", 0, 0, 0.4468], ["Al", "6c", 0, 0, 0.2168], ["Al", "6c", 0, 0, 0.2985], ["Al", "18h", 0.1576, 0.8424, 0.9247]], "relaxed_in": "r²SCAN", "starting_structure": "a calculated one from the Materials Project", "slab": {"atoms": 34, "thickness_A": 10.4, "surface_cell": {"a": 6.06, "b": 16.82, "gamma": 100.4}}}, "ground_state": {"method": "r²SCAN", "program": "dft", "energy_above_hull_meV_per_atom": 0, "magnetic_order": "ferromagnetic", "kind_of_order_is_decided_in_this_method": false}, "notes_on_the_results": {"notes": ["Another cut of this face gives 0.68 J/m², as the mean of its two sides.", "The remaining notes are on the crystal's structure and ground state.", "The magnetic order is undecided, since a rougher run with opposed spins, which are slight within the atomic spheres, ended near or below parallel spins and wasn't followed up. DFT often gives a metal weak moments that the real one lacks, so this one's may not be real."]}, "run_times": {"this_property": ["The learned potential PET-OMat, first guess at the structure, which DFT may not use (17 atoms): 8 s on 4 vCPUs (Intel Xeon).", "The learned potential PET-OMat, screening and relaxations of candidate slabs, 3 runs (at most 96 atoms): from 96 s (1 face) to 5.0 min (15 faces) on 16 vCPUs (AMD EPYC), summing to 8.5 min.", "r²SCAN relaxation in a fixed cell, 5 runs (spin-polarised, cell with vacuum): from 13 s (17 atoms, 36 k-points, 4 steps) to 15 min (34 atoms, 18 k-points, 6 steps) on 16 vCPUs, summing to 33 min.", "r²SCAN single point, 9 runs: from 6 s (17 atoms, 81 k-points, cell with vacuum) to 6.5 min (34 atoms, 36 k-points, spin-polarised, cell with vacuum) on 16 vCPUs (AMD EPYC), summing to 27 min.", "r²SCAN relaxation in a fixed cell, with its SCF unconverged (34 atoms, 18 k-points, spin-polarised, cell with vacuum, 2 steps): 63 min on 16 vCPUs (AMD EPYC).", "r²SCAN relaxation in a fixed cell (34 atoms, 18 k-points, spin-polarised, cell with vacuum, 5 steps): 38 min on 32 vCPUs (AMD EPYC).", "r²SCAN single point (34 atoms, 36 k-points, spin-polarised, cell with vacuum): 5.1 min on 16 vCPUs (AMD EPYC).", "Together these used 57 vCPU-hours.", "These runs were for 5 cuts of its faces together."]}}